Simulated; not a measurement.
{"formula": "CoRu3", "space_group": "P-6m2", "property": "surface energy and work function", "of": {"face": "(0 0 0 1)", "terminations": ["Co, with Ru at 2.05 Å beneath it as cut", "Ru, with Ru at 2.12 Å and Ru at 4.23 Å beneath it as cut"]}, "method": {"name": "r²SCAN on a slab", "program": "dft", "known_error": "In our r²SCAN tests on four faces of Fe and Ni, work functions were 0.25 to 1.0 eV too low, and Fe's mean surface energy matched measurement; other magnets' are untested."}, "notes": ["Those differ slightly, which adds to the error of any difference between the runs, and can by itself fail a check.", "The slab was started in the crystal's magnetic order, and no other was tried at the face.", "The surface stress is rough: in our test on one face of a metal, it went from 0.8 to 1.9 N/m with the mesh and the thickness.", "The moments are sizes, for each element's outermost atoms, however deep those lie. Each is within a sphere whose radius is about 0.4 of its atom's shortest bond, so a change in that bond at the face changes the value by that alone.", "The cut breaks 48.3 Co–Ru (2.57 Å) bonds per nm², for the two new faces together.", "The slab's two sides differ, so its energy and stress are their means, and any pair of numbers is in the order of the terminations.", "The slab is bare and stoichiometric. A learned potential (PET-OMat) chose its cut and starting positions, from which r²SCAN relaxed it, with its middle held. A reconstruction may have been missed, and no other thickness was tried.", "The remaining notes are on the crystal's structure and ground state.", "r²SCAN puts the magnetic metals Cr, Fe and Co too low in energy beside many of their compounds, so one that has been made can seem unstable, most of all where that element is among its competing phases.", "r²SCAN can give a metal moments that are too large, or that the real one lacks, and can choose the wrong order."], "structure": {"cell": {"a": 2.677, "c": 8.337}, "sites": [["Co", "1a", 0, 0, 0], ["Ru", "1b", 0, 0, 0.5], ["Ru", "2h", "1/3", "2/3", 0.2462]], "relaxed_in": "r²SCAN", "starting_structure": "an ordered model of a disordered alloy, made by putting other elements into a structure from the Materials Project or the Crystallography Open Database and relaxing it with the learned potential PET-OMat", "slab": {"atoms": 8, "thickness_A": 16.7, "surface_cell": {"a": 2.68, "b": 2.68, "gamma": 120.0}}}, "values": {"mean_surface_energy_J_per_m2": 2.4, "work_function_eV": [4.47, 5.06], "mean_tensile_surface_stress_averaged_over_directions_N_per_m": 1.8, "outer_atoms_move_out_from_slab_middle_A": [{"Co": -0.06}, {"Ru": -0.05}], "moment_within_spheres_of_topmost_atoms_μB": [{"Co": 2.03}, {"Co": 1.83}], "their_moment_within_spheres_in_the_crystal_μB": [{"Co": 1.82}, {"Co": 1.82}]}, "ground_state": {"method": "r²SCAN", "program": "dft", "energy_above_hull_meV_per_atom": 108, "magnetic_order": "ferromagnetic"}, "run_times": {"this_property": ["The learned potential PET-OMat, first guess at the structure, which DFT may not use (4 atoms): 9 s on 4 vCPUs (AMD EPYC).", "The learned potential PET-OMat, screening and relaxations of candidate slabs, 3 runs (at most 96 atoms): from 35 s (1 face) to 1.9 min (14 faces) on 16 vCPUs (AMD EPYC), summing to 3.1 min.", "r²SCAN relaxation in a fixed cell, 4 runs (spin-polarised, cell with vacuum): from 16 s (8 atoms, 196 k-points, 5 steps) to 2.8 min (20 atoms, 70 k-points, 6 steps) on 16 vCPUs (AMD EPYC), summing to 6.6 min.", "r²SCAN single point, 3 runs (spin-polarised): from 30 s (4 atoms, 3,528 k-points) to 1.8 min (4 atoms, 4,116 k-points) on 4 vCPUs (AMD EPYC), summing to 3.1 min.", "r²SCAN single point, 3 runs (20 atoms, 147 k-points, spin-polarised, cell with vacuum): 62 s to 3.5 min each on 16 vCPUs (AMD EPYC), summing to 7.8 min.", "r²SCAN single point (4 atoms, 4,410 k-points, spin-polarised): 13 min on 4 vCPUs (AMD EPYC).", "Together these used 5.8 vCPU-hours.", "These runs were for 4 cuts of its faces together."]}}